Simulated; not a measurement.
{"formula": "Mg4Pd2Ga5", "space_group": "P2/m", "property": "relaxed structure and formation energy", "method": {"name": "r²SCAN", "program": "dft", "known_error": "On alloys and other crystals with few anions or none in our tests, it missed measured formation enthalpies by 0.05 eV per atom and volumes by 1.5% on average. Its competing phases and elements may have used any of our builds. Put on one zero, their energies agreed within 0.13 meV per atom in nine of ten, but about one magnetic run in fifty ended in another state."}, "notes": ["A learned potential took the relaxation's first steps, and DFT finished it. No distortion of lower symmetry was looked for, except any that an order of spins or orbitals brings, so the crystal may be unstable against one.", "The hull is built from a list of measured and predicted phases of these elements, in the same method. Most of those were relaxed by a learned potential and then loosely by DFT, which in a few left the potential's cell as it was.", "In our tests the cohesive energies of 22 transition metals missed by 0.4 eV per atom on average, and a compound carries its elements' errors in proportion.", "The states at the Fermi level are averaged over about 0.1 eV.", "A label such as Mg1 counts that element's sites, in the structure's order.", "The formation energy is relative to hcp Mg, fcc Pd (ferromagnetic in r²SCAN, unlike the real metal; the moments lower that metal by about 10 meV per Pd atom) and α-Ga.", "Our list of phases has no other structure of this formula, so none was compared."], "values": {"formation_energy_eV_per_atom": -0.336, "energy_above_hull_meV_per_atom": 72, "cohesive_energy_eV_per_atom": 2.99, "band_gap_eV": 0.0, "states_at_fermi_level_per_eV_per_atom": 0.32, "unenhanced_sommerfeld_coefficient_mJ_per_K2_per_mol_of_atoms": 0.76, "density_g_per_cm3": 5.69, "volume_Å3_per_atom": 17.49, "magnetic_order": "none", "dimensions_of_bonding": 3, "is_polar": false, "nearest_neighbours_Å": {"Pd–Ga": 2.56, "Ga–Ga": 2.68, "Mg–Pd": 2.69}, "neighbours": {"Mg1": "4 Pd (2 at 2.75 and 2 at 2.78 Å), 6 Ga (2 at 2.97, 2 at 3.00 and 2 at 3.02 Å) and 4 Mg (2 at 3.08, 1 at 3.49 and 1 at 3.59 Å)", "Mg2": "2 Pd at 2.69 Å, 8 Ga at 2.87 to 3.06 Å and 3 Mg (2 at 3.08 and 1 at 3.23 Å)", "Pd": "2 Ga at 2.56 Å, 6 Mg (2 at 2.69, 2 at 2.75 and 2 at 2.78 Å) and 3 Pd (1 at 2.86 and 2 at 3.08 Å)", "Ga1": "6 Ga (2 at 2.68, 2 at 2.77 and 2 at 3.08 Å) and 4 Mg at 2.87 Å", "Ga2": "1 Pd at 2.56 Å, 4 Ga (1 at 2.69, 1 at 2.77 and 2 at 3.08 Å) and 6 Mg (2 at 2.97, 2 at 3.00 and 2 at 3.06 Å)", "Ga3": "1 Pd at 2.56 Å, 4 Ga (1 at 2.68, 1 at 2.69 and 2 at 3.08 Å) and 6 Mg (2 at 2.93, 2 at 2.99 and 2 at 3.02 Å)"}, "lowest_mixture_of_other_formulas": [{"formula": "Mg2PdGa3", "space_group": "P6_3/mmc", "share_of_atoms": 0.818, "formation_energy_eV_per_atom": -0.386, "structure_is_from": "Alexandria"}, {"formula": "Mg2PdGa", "space_group": "P6_3/mmc", "share_of_atoms": 0.182, "formation_energy_eV_per_atom": -0.504, "structure_is_from": "OQMD"}], "energy_above_that_mixture_meV_per_atom": 72}, "structure": {"cell": {"a": 6.838, "b": 3.08, "c": 9.159, "beta": 94.27}, "sites": [["Mg", "2m", 0.2512, 0, 0.5501], ["Mg", "2m", 0.331, 0, 0.1142], ["Pd", "2n", 0.4288, 0.5, 0.3495], ["Ga", "1b", 0, 0.5, 0], ["Ga", "2n", 0.0556, 0.5, 0.3028], ["Ga", "2n", 0.306, 0.5, 0.8334]], "relaxed_in": "r²SCAN", "before_relaxation": {"source": "a calculated one from the Alexandria database", "space_group": "P2/m", "cell": {"a": 6.999, "b": 3.063, "c": 9.275, "beta": 94.45}, "sites": [["Mg", "2m", 0.2569, 0, 0.5527], ["Mg", "2m", 0.3283, 0, 0.114], ["Pd", "2n", 0.4256, 0.5, 0.3496], ["Ga", "1b", 0, 0.5, 0], ["Ga", "2n", 0.0531, 0.5, 0.3059], ["Ga", "2n", 0.3101, 0.5, 0.8332]]}}, "notes_on_the_results": {"notes": ["No moments survive from a start with parallel spins."]}, "run_times": {"relaxation_and_ground_state": ["The learned potential PET-MAD, first guess at the structure, which DFT may not use (11 atoms): 12 s on 4 vCPUs (AMD EPYC).", "r²SCAN single point, 2 runs (11 atoms): 14 s (160 k-points, light settings) and 20 s (48 k-points, spin-polarised) on 4 vCPUs (AMD EPYC).", "r²SCAN single point, 2 runs (11 atoms): 9 s (440 k-points) and 13 s (160 k-points, spin-polarised, light settings) on 16 vCPUs (AMD EPYC).", "r²SCAN relaxation, 2 runs (11 atoms, 5 steps): 16 s (192 k-points) and 20 s (440 k-points) on 16 vCPUs (AMD EPYC).", "r²SCAN single point with band energies (11 atoms, 264 k-points, bands at 324 k-points): 18 s on 16 vCPUs (Intel Xeon).", "Together these used 23 vCPU-minutes."]}}